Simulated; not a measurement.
{"material": "amorphous SiO₂/largely crystalline HfO₂ with an oxide layer of 50% Ba and 50% Rb", "family": "dipole layers between amorphous silica and largely crystalline hafnia", "design": {"dopant": "Ba", "codopant": "Rb", "share": 50}, "added_cations_1e14_per_cm2": {"Ba": 3.63, "Rb": 3.63}, "method": "Learned potentials made this structure. NEP89 quenched the two films, and PET-MAD relaxed them, and then, with every mass set to 25 u, melted the middle of the stack at 5000 K, held it at 3200 K for 4.5 ps, cooled it to 1400 K in 9 ps and then to 100 K, and relaxed it. r²SCAN at 500 eV (PAW, Γ point, dipole correction) then relaxed it for up to 12 steps, towards 0.12 eV/Å. Atoms tagged 0 stayed where the potentials put them, and those tagged 2 moved as one body. The undoped stacks' and crystalline oxides' values were calculated beforehand in the DFT code, with the same PAW files. A threshold shift is the vacuum step of a blank, which is the same stack with a layer of HfO₂, less this stack's.", "check_against_measurements": "This method missed its check: for six elements, differences between mean shifts were 0.32 V off, where 0.25 was allowed and predicting no change gives 0.44. That supports a large change's direction, and not its size. The other quantities are unchecked. No measured shift was compared for Ba. No measured shift was compared for Rb.", "limits": "There is no silicon channel, gate metal or fixed charge, and the layer was put at the interface by hand. The potentials have no explicit long-range electrostatics. PET-MAD's energies favour large dipoles more than r²SCAN's do, so it probably exaggerates differences between layers. The slab's free faces can set its gap. The melt's height is fixed by an assumed volume for each oxide, which the added thickness mostly repeats.", "note": "This is one small glass. Its step scatters from glass to glass by 0.6 to 1.2 V, depending on the layer, so only the mean of many is a prediction. A state's shares are as the DFT code divides it among the atoms, and another division would give other shares.", "zero_of_the_shifts": "The blank only adds HfO₂ to HfO₂, which should shift nothing, yet its vacuum step lies 0.26 ± 0.05 V from that of the stack with no layer, for an unknown cause. So the zero of these shifts is unsure by about that much, and those from the blank were mostly more negative than the measured ones.", "threshold_shift_of_all_cells_V": {"mean": -1.64, "standard_error": 0.106, "cells": 126, "mean_from_the_stack_with_no_layer": -1.378}, "r2SCAN": {"vacuum_step_hafnia_less_silica_eV": -0.03, "slab_gap_eV": 3.829, "highest_filled_state_shares": {"O": 0.94, "Si": 0.0, "Hf": 0.05, "Rb": 0.0, "Ba": 0.01}, "lowest_empty_state_shares": {"O": 0.58, "Si": 0.14, "Hf": 0.05, "Rb": 0.04, "Ba": 0.19}, "threshold_shift_V": -1.398, "largest_force_left_eV_per_angstrom": 0.074, "dopants": {"Ba": {"effective_coordination_number": 6.0, "oxygen_bond_angstrom": 2.707, "share_of_its_oxygens_on_Si": 0.21, "share_of_its_oxygens_on_Hf": 0.83}, "Rb": {"effective_coordination_number": 5.97, "oxygen_bond_angstrom": 2.846, "share_of_its_oxygens_on_Si": 0.56, "share_of_its_oxygens_on_Hf": 0.64}}, "Si_O_Si_bridges": 44, "oxygens_on_one_Si": 8, "O_O_bonds": 0}, "structure_from_the_learned_potentials": {"cell_angstrom": [10.5, 10.5, 29.0], "elements": "O Si Si Si O O O Si O O O Si Si O Si O Si Si Si O Si O O Si O O O Si Si O O O O O Si O O Si O O Si O O O O Si O O Si O O O O Si O Si O O O Si Si O O Si O O O O O O O O O O O O O O O Hf O O O Hf O O O Hf O O Hf O Hf O O O O Hf O O O Hf O O Hf O O Hf Hf Hf O O O Hf O Hf O O O O O Hf Hf Hf Hf O O O Hf Hf O O Hf O O O Hf Hf Hf O Hf O O O Rb O O Rb O O O O Ba Ba Rb Ba Ba Rb", "tags": "00111100000110111001000110100110001110100111110011010100111110001101111012212111111212121221211121122221122121122121221212122111122212221121222111111111111111", "positions_angstrom": [[3.377, 3.662, 5.73], [4.443, 4.417, 6.714], [7.026, 6.409, 8.913], [4.023, 0.261, 12.688], [8.16, 4.279, 11.678], [10.332, 5.892, 11.594], [4.053, 10.207, 8.178], [3.452, 9.07, 7.176], [10.32, 10.194, 5.543], [0.429, 7.787, 6.826], [9.6, 4.135, 7.041], [3.976, 7.785, 13.906], [4.735, 9.82, 9.734], [0.727, 4.237, 5.086], [6.441, 1.584, 14.237], [4.177, 0.175, 11.01], [0.526, 7.28, 11.069], [1.226, 7.245, 8.175], [0.24, 4.218, 8.16], [3.682, 5.783, 10.21], [5.361, 7.169, 6.658], [0.87, 9.965, 7.998], [9.397, 2.346, 5.052], [8.369, 8.026, 11.306], [0.631, 1.301, 9.907], [4.699, 8.564, 6.271], [7.574, 1.662, 10.735], [9.644, 3.925, 5.454], [10.428, 0.563, 8.673], [2.073, 7.416, 11.514], [8.993, 10.461, 9.262], [4.219, 6.012, 6.591], [7.773, 5.666, 7.686], [6.551, 6.678, 5.666], [0.414, 2.733, 10.749], [7.218, 0.683, 15.319], [10.23, 3.674, 9.578], [0.819, 9.331, 6.498], [5.495, 0.703, 13.245], [2.749, 7.837, 8.013], [1.814, 3.294, 5.932], [8.004, 7.298, 9.876], [2.87, 1.244, 13.153], [3.736, 9.261, 13.264], [9.285, 5.124, 13.973], [3.649, 7.134, 11.092], [6.019, 4.172, 6.321], [0.948, 5.666, 8.271], [7.659, 0.131, 10.188], [6.273, 10.241, 9.428], [9.992, 1.498, 7.42], [9.961, 8.388, 11.65], [1.41, 1.772, 5.522], [4.716, 4.572, 9.737], [2.364, 9.515, 6.047], [7.235, 5.285, 6.176], [4.35, 6.875, 12.545], [1.701, 3.3, 11.396], [0.521, 7.729, 9.526], [8.192, 2.659, 11.869], [8.949, 5.486, 12.46], [4.112, 3.984, 8.238], [5.928, 7.349, 8.186], [10.37, 1.303, 5.838], [6.19, 5.271, 9.67], [9.798, 2.307, 11.894], [1.483, 3.366, 7.53], [7.697, 9.493, 11.39], [4.389, 8.31, 10.239], [7.579, 2.284, 13.291], [4.754, 3.414, 10.784], [8.346, 4.826, 5.06], [7.334, 10.382, 17.984], [3.376, 5.399, 22.13], [10.374, 0.148, 22.127], [9.983, 4.205, 17.915], [6.874, 7.927, 21.94], [3.912, 4.749, 15.542], [9.492, 2.624, 15.725], [3.389, 8.276, 19.717], [4.053, 3.274, 17.953], [8.415, 1.432, 20.307], [1.466, 3.972, 19.604], [10.375, 3.925, 23.516], [1.6, 9.749, 19.612], [8.624, 2.632, 23.887], [5.422, 4.214, 20.017], [1.625, 1.262, 22.41], [10.187, 6.138, 16.425], [5.124, 7.884, 23.895], [3.376, 3.924, 23.512], [9.762, 10.286, 16.253], [5.127, 1.261, 22.41], [9.538, 6.599, 19.707], [1.641, 6.987, 20.176], [5.582, 1.237, 20.249], [3.374, 2.673, 21.926], [8.405, 1.207, 16.905], [10.277, 1.464, 18.325], [1.629, 5.072, 23.946], [3.375, 0.146, 22.124], [8.625, 6.517, 22.427], [1.624, 2.631, 23.88], [5.266, 9.063, 19.702], [5.46, 3.982, 16.622], [8.625, 10.328, 23.944], [10.376, 5.401, 22.134], [6.918, 10.152, 19.889], [10.374, 9.181, 23.522], [9.046, 4.58, 15.976], [7.015, 2.655, 17.706], [5.125, 2.63, 23.882], [10.368, 2.677, 21.929], [0.415, 6.038, 18.325], [5.126, 5.071, 23.945], [10.437, 8.449, 19.975], [10.366, 7.928, 21.941], [8.622, 7.885, 23.902], [0.28, 8.214, 17.961], [6.874, 2.675, 21.927], [5.034, 7.683, 15.118], [8.624, 1.265, 22.412], [6.79, 2.83, 19.781], [5.127, 6.513, 22.423], [6.876, 3.924, 23.515], [1.949, 0.569, 16.419], [2.343, 5.635, 17.735], [5.561, 2.711, 14.972], [0.75, 10.255, 17.656], [3.375, 9.18, 23.519], [6.877, 5.4, 22.132], [1.626, 10.327, 23.941], [10.076, 3.068, 19.667], [5.124, 10.327, 23.941], [1.622, 7.885, 23.894], [8.627, 5.073, 23.948], [3.66, 6.637, 16.454], [3.623, 4.768, 19.322], [6.875, 9.179, 23.521], [8.406, 4.053, 19.999], [1.625, 6.514, 22.424], [6.876, 0.147, 22.127], [3.373, 7.925, 21.938], [8.608, 9.122, 20.109], [3.097, 1.919, 9.294], [7.214, 5.075, 16.352], [4.423, 6.546, 20.128], [4.641, 0.227, 17.109], [8.035, 6.886, 12.427], [2.663, 7.185, 14.647], [4.998, 5.724, 17.7], [3.364, 8.185, 17.741], [6.95, 6.402, 19.228], [3.648, 3.862, 12.963], [0.182, 7.823, 14.571], [0.429, 1.005, 14.152], [1.809, 3.16, 16.807], [7.532, 8.292, 15.892]]}, "structure_after_r2SCAN": {"cell_angstrom": [10.5, 10.5, 29.0], "elements": "O Si Si Si O O O Si O O O Si Si O Si O Si Si Si O Si O O Si O O O Si Si O O O O O Si O O Si O O Si O O O O Si O O Si O O O O Si O Si O O O Si Si O O Si O O O O O O O O O O O O O O O Hf O O O Hf O O O Hf O O Hf O Hf O O O O Hf O O O Hf O O Hf O O Hf Hf Hf O O O Hf O Hf O O O O O Hf Hf Hf Hf O O O Hf Hf O O Hf O O O Hf Hf Hf O Hf O O O Rb O O Rb O O O O Ba Ba Rb Ba Ba Rb", "tags": "00111100000110111001000110100110001110100111110011010100111110001101111012212111111212121221211121122221122121122121221212122111122212221121222111111111111111", "positions_angstrom": [[3.377, 3.662, 5.73], [4.443, 4.417, 6.714], [7.029, 6.413, 8.913], [4.051, 0.18, 12.62], [8.14, 4.297, 11.502], [10.32, 5.886, 11.479], [4.053, 10.207, 8.178], [3.452, 9.07, 7.176], [10.32, 10.194, 5.543], [0.429, 7.787, 6.826], [9.6, 4.135, 7.041], [4.009, 7.717, 13.797], [4.751, 9.781, 9.696], [0.727, 4.237, 5.086], [6.465, 1.451, 14.092], [4.175, 0.133, 10.946], [0.538, 7.278, 11.029], [1.226, 7.245, 8.175], [0.24, 4.218, 8.16], [3.658, 5.745, 10.152], [5.361, 7.169, 6.658], [0.87, 9.965, 7.998], [9.397, 2.346, 5.052], [8.393, 8.024, 11.29], [0.626, 1.288, 9.913], [4.699, 8.564, 6.271], [7.549, 1.654, 10.625], [9.644, 3.925, 5.454], [10.428, 0.563, 8.673], [2.09, 7.395, 11.449], [9.002, 10.432, 9.232], [4.219, 6.012, 6.591], [7.773, 5.666, 7.686], [6.551, 6.678, 5.666], [0.38, 2.72, 10.747], [7.398, 0.555, 15.038], [10.223, 3.654, 9.56], [0.819, 9.331, 6.498], [5.566, 0.509, 13.114], [2.749, 7.837, 8.013], [1.814, 3.294, 5.932], [8.017, 7.309, 9.852], [2.948, 1.215, 13.079], [3.676, 9.19, 13.173], [9.312, 4.99, 13.807], [3.66, 7.1, 11.025], [6.019, 4.172, 6.321], [0.948, 5.666, 8.271], [7.664, 0.107, 10.148], [6.295, 10.17, 9.389], [9.992, 1.498, 7.42], [9.986, 8.384, 11.636], [1.41, 1.772, 5.522], [4.726, 4.558, 9.725], [2.364, 9.515, 6.047], [7.235, 5.285, 6.176], [4.43, 6.846, 12.431], [1.657, 3.268, 11.425], [0.507, 7.761, 9.498], [8.129, 2.684, 11.755], [8.949, 5.451, 12.343], [4.112, 3.984, 8.238], [5.928, 7.349, 8.186], [10.37, 1.303, 5.838], [6.181, 5.288, 9.666], [9.726, 2.294, 11.843], [1.483, 3.366, 7.53], [7.734, 9.498, 11.375], [4.399, 8.27, 10.169], [7.417, 2.384, 13.142], [4.798, 3.383, 10.746], [8.346, 4.826, 5.06], [7.403, 10.229, 17.712], [3.474, 5.225, 21.864], [10.472, -0.026, 21.861], [10.093, 4.023, 17.696], [6.972, 7.753, 21.674], [4.029, 4.612, 15.359], [9.602, 2.454, 15.476], [3.477, 8.123, 19.499], [4.15, 3.116, 17.772], [8.533, 1.281, 20.029], [1.583, 3.732, 19.392], [10.473, 3.751, 23.25], [1.661, 9.588, 19.386], [8.722, 2.458, 23.621], [5.527, 4.067, 19.791], [1.723, 1.088, 22.144], [10.266, 5.957, 16.201], [5.222, 7.71, 23.629], [3.474, 3.75, 23.246], [9.85, 10.098, 16.028], [5.225, 1.087, 22.144], [9.623, 6.428, 19.476], [1.732, 6.809, 19.92], [5.689, 1.078, 19.983], [3.472, 2.499, 21.66], [8.532, 1.042, 16.688], [10.375, 1.282, 18.061], [1.727, 4.898, 23.68], [3.473, -0.028, 21.858], [8.723, 6.343, 22.161], [1.722, 2.457, 23.614], [5.359, 8.889, 19.428], [5.556, 3.823, 16.463], [8.723, 10.154, 23.678], [10.474, 5.227, 21.868], [6.992, 9.991, 19.616], [10.472, 9.007, 23.256], [9.125, 4.396, 15.803], [7.15, 2.514, 17.467], [5.223, 2.456, 23.616], [10.466, 2.503, 21.662], [0.5, 5.874, 18.091], [5.224, 4.897, 23.679], [10.507, 8.28, 19.729], [10.464, 7.754, 21.675], [8.72, 7.711, 23.636], [0.357, 8.032, 17.707], [6.972, 2.501, 21.661], [5.079, 7.659, 14.993], [8.722, 1.091, 22.146], [6.889, 2.69, 19.546], [5.225, 6.339, 22.157], [6.974, 3.75, 23.249], [2.038, 0.359, 16.175], [2.43, 5.443, 17.538], [5.503, 2.442, 14.908], [0.85, 10.065, 17.428], [3.473, 9.006, 23.253], [6.975, 5.226, 21.866], [1.724, 10.153, 23.674], [10.153, 2.874, 19.449], [5.222, 10.153, 23.675], [1.72, 7.711, 23.628], [8.725, 4.899, 23.682], [3.739, 6.471, 16.297], [3.691, 4.584, 19.154], [6.973, 9.005, 23.255], [8.508, 3.9, 19.772], [1.723, 6.34, 22.158], [6.974, -0.027, 21.861], [3.471, 7.751, 21.672], [8.69, 8.964, 19.835], [3.092, 1.917, 9.32], [7.295, 4.926, 16.138], [4.508, 6.392, 19.884], [4.738, -0.051, 16.745], [8.055, 6.866, 12.389], [2.729, 7.011, 14.488], [5.093, 5.582, 17.493], [3.392, 8.038, 17.53], [7.025, 6.284, 19.004], [3.682, 3.789, 12.945], [0.274, 7.742, 14.49], [0.498, 0.828, 13.96], [1.927, 2.944, 16.64], [7.634, 8.102, 15.676]]}, "run_times": ["melt and quench of 2 cells with the learned potential PET-MAD, 64 runs (158 atoms): 2,030 to 7,822 s each on 4 vCPUs (AMD EPYC, Intel Xeon).", "r²SCAN relaxation, 126 runs (158 atoms): 132 to 1,208 s each on 16 vCPUs (AMD EPYC, Intel Xeon).", "HSE06 single point, 4 runs (158 atoms): 403 to 913 s each on 16 vCPUs (AMD EPYC, Intel Xeon)."]}